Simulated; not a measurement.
{"formula": "Tl3Al2(PO4)3", "space_group": "Pnma", "property": "Bader charges", "method": {"name": "r²SCAN, with Bader's analysis of the density", "program": "our DFT code", "known_error": "In our tests on over 100 crystals, our DFT code's and VASP's mean charges of an element differed by 0.01 e in the median, and by about 0.3 e at most, in perchlorates, where our DFT code's match a calculation with all the electrons."}, "notes": ["Sites are numbered by element in the order of the structure's list, and are given only where an element's atoms differ by 0.05 e or more.", "A Bader charge is not an oxidation state: in a salt it's usually smaller, and in an alloy it also counts how the atoms share the space.", "Our own script averages the atoms' charges, and gives any maximum of the density on a bond between two like atoms of a non-metal or metalloid to those atoms.", "The values leave out spin–orbit coupling.", "The remaining notes are on the crystal's structure and ground state.", "A measured crystal that otherwise matches it is reported with a distortion to a lower symmetry, which the calculated one lacks.", "The gap in r²SCAN is typically 20 to 30% too narrow, by our tests.", "With spin–orbit coupling a gap in r²SCAN is usually too narrow, so it needn't be nearer the real one than the gap without."], "caution": "The crystal's structure or ground state is in some doubt; see the notes after the results.", "values": {"mean_charges_e": {"Tl": 0.82, "Al": 2.61, "P": 3.89, "O": -1.61}, "charges_of_unlike_sites_e": {"O1": -1.54, "O2": -1.54, "O3": -1.62, "O4": -1.61, "O5": -1.64, "O6": -1.64, "O7": -1.64}, "mean_basin_volumes_Å3": {"Tl": 28.8, "Al": 3.3, "P": 2.7, "O": 15.3}}, "structure": {"cell": {"a": 6.124, "b": 17.843, "c": 10.421}, "sites": [["Tl", "4c", 0.2237, 0.25, 0.1427], ["Tl", "8d", 0.2319, 0.1417, 0.8415], ["Al", "8d", 0.239, 0.5827, 0.917], ["P", "4c", 0.2322, 0.25, 0.5048], ["P", "8d", 0.2485, 0.54, 0.6269], ["O", "4c", 0.0217, 0.25, 0.5837], ["O", "4c", 0.4395, 0.25, 0.5869], ["O", "8d", 0.0416, 0.5739, 0.57], ["O", "8d", 0.0685, 0.096, 0.0934], ["O", "8d", 0.2027, 0.5377, 0.0697], ["O", "8d", 0.2329, 0.5285, 0.7723], ["O", "8d", 0.2349, 0.1823, 0.4109]], "relaxed_in": "r²SCAN", "starting_structure": "a measured one from the Crystallography Open Database"}, "ground_state": {"method": "r²SCAN", "program": "our DFT code", "energy_above_hull_meV_per_atom": 0, "magnetic_order": "none"}, "notes_on_the_results": {"notes": ["The remaining notes are on the crystal's structure and ground state.", "The crystal's relaxation began in space group Pna2_1 with 80 atoms in the primitive cell, and ended within 0.03 Å of the higher symmetry of space group Pnma.", "The ground state's band edges weren't searched for again with spin–orbit coupling, so its gap with that may be too wide."]}, "run_times": {"this_property": ["Our DFT code, r²SCAN single point with Bader charges (80 atoms, 36 k-points): 1.8 min on 16 vCPUs (Intel Xeon)."]}}